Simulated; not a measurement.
{"formula": "Ag5PTe2Se4", "space_group": "Amm2", "property": "electric field gradients and quadrupole couplings", "method": {"name": "r²SCAN+rVV10", "program": "dft", "known_error": "In our tests on 74 crystals, 83 quadrupole couplings of various elements lay typically 10% from the measured ones, and within 25% four times in five, though small ones can be far off."}, "notes": ["The gradients are for atoms at rest. Vzz is the tensor's principal value of largest size. A site's number counts its element's sites in the structure's order.", "Spin–orbit coupling is left out, which can move the gradients at and beside Te. In our tests it moved some heavy elements' by next to nothing, and Bi's in Bi₂Se₃ by over half."], "caution": "Some of these results are doubtful; see the notes after them.", "values": {"sites": {"Ag1": {"Vzz_1e21_V_per_m2": -5.34, "asymmetry": 0.15, "Vzz_axis": "along b"}, "Ag2": {"Vzz_1e21_V_per_m2": 2.51, "asymmetry": 0.97, "Vzz_axis": "at 78° to its shortest bond (to Se)"}, "P": {"Vzz_1e21_V_per_m2": 0.67, "asymmetry": 0.74}, "Te": {"Vzz_1e21_V_per_m2": 47.3, "asymmetry": 0.31}, "Se1": {"Vzz_1e21_V_per_m2": 41.0, "asymmetry": 0.07}, "Se2": {"Vzz_1e21_V_per_m2": 42.3, "asymmetry": 0.01}}}, "structure": {"cell": {"a": 8.172, "b": 11.865, "c": 6.083}, "sites": [["Ag", "2a", 0, 0, 0], ["Ag", "8f", 0.283, 0.1924, 0.523], ["P", "2b", 0.5, 0, 0.0997], ["Te", "4d", 0, 0.2092, 0.8005], ["Se", "4c", 0.2719, 0, 0.2991], ["Se", "4e", 0.5, 0.1522, 0.8778]], "relaxed_in": "r²SCAN+rVV10", "starting_structure": "a calculated one from the Alexandria database"}, "ground_state": {"method": "r²SCAN+rVV10", "program": "dft", "energy_above_hull_meV_per_atom": 60, "magnetic_order": "none"}, "notes_on_the_results": {"notes": ["At Ag1, a coarser mesh of k-points changes the gradient by 5%.", "By Löwdin's projections, Ag1's d orbitals hold 9.90 electrons, and dxy + dx²−y² − (dxz + dyz)/2 − dz² is +0.03, with z along the axis of Vzz; Ag2's d orbitals hold 9.88 electrons, and dxy + dx²−y² − (dxz + dyz)/2 − dz² is +0.01, with z along the axis of Vzz. These counts move charge from anions to cations, so they compare only between sites with like neighbours, and to about 0.03 electron. A positive imbalance makes Vzz more positive, but uneven p orbitals, which aren't counted, often outweigh it.", "At P, Te, Se1 and Se2, a coarser mesh of k-points may change the gradient by up to a quarter, or by 0.04 × 10²¹ V/m² where it is small.", "Where the asymmetry is near 1, Vzz's sign and axis say little."]}, "run_times": {"this_property": ["r²SCAN+rVV10 single point with electric field gradients, 2 runs (12 atoms): 25 s (384 k-points) and 40 s (756 k-points) on 16 vCPUs (AMD EPYC).", "r²SCAN+rVV10 single point (12 atoms, 384 k-points): 32 s on 16 vCPUs (AMD EPYC).", "Together these used 26 vCPU-minutes."]}}